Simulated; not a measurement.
{"material": "amorphous Ga₂O₃", "defect": "P in place of Ga", "method": "These results are calculated by density functional theory, in the hybrid HSE06 unless a key names another functional. The film is modelled by 6 periodic cells, with no surface, which were chosen from 8 for a low energy and a wide gap. First the learned potential PET-MAD-S 1.6 quenched them from the melt at about 50 K/ps, with springs to keep hot anions from pairing. r²SCAN then aged each by keeping whichever of over 100 local disturbances lowered it, and r²SCAN+rVV10 relaxed it to zero stress. Plain r²SCAN then relaxed its atoms once more. Each site is a random Ga atom of a cell. The film only relaxes about the defect, and isn't melted or annealed with it, so an impurity that was there during growth may be bonded otherwise. Our plane-wave PAW DFT code relaxed each charge at fixed volume and spin, first in r²SCAN (500 eV) from distorted starts and from the neighbouring charges' structures, and then in HSE06 (450 eV) from the best of those, at the k-point (¼, ¼, ¼), with Γ too for the band edges. Spin–orbit coupling and zero-point motion are left out. Charged cells have Kumagai and Oba's correction, and vertical levels that of Gake et al., both in our own code, with the film's dielectric constants from perturbation theory in r²SCAN, at Γ in one to three of its cells.", "known_error": "In our tests, mostly on vacancies, H and main-group guests in oxides and nitrides, a site's thermodynamic level in HSE06 moved by 0.05 eV in VASP at the same structures (root mean square), by 0.2 in a cell four times as large, and by 0.2 with 60% more starts, which moved a mean of six sites by 0.1. Most hardly moved, and a few by 1 eV or more. Those starts moved HSE06's vertical levels by 0.4 eV, and formation energies in both HSE06 and r²SCAN by 0.2, apart from two sites in Si₃N₄. Where we compared them, HSE06's gaps of such cells lay from about 1.5 eV under measured ones (SiO₂ and AlN) to about 1 over (Nb₂O₅), so whether a level near an edge is in a real film's gap isn't settled.", "check_against_measurements": "In HSE06, eleven vertical levels in amorphous oxides were 0.9 eV from measured absorption, photoemission and detrapping energies (root mean square), which misses our bar of 0.6, though an absorption also has the attraction that these leave out. The error in a change was 1.2 eV, against 2.1 for predicting none. HSE06's thermodynamic levels in two silicate glasses failed against redox potentials in melts: under 80% of pairs were in order, and changes were worse than predicting none. A melt compensates each charge and these cells don't, and the errors follow the defect's charge, by about 1 eV for each unit.", "definitions": "A level is the Fermi level at which two relaxed charges are equal in energy, whatever barrier lies between them. A vertical level keeps the atoms of its first charge, and has no attraction between electron and hole. Each method's edges are its own highest filled and lowest empty levels of the same cell with nothing added. They can be tail states, and they and the film's own traps can lie on the miscoordinated atoms that a fast quench leaves. U is the level at which a charge gains an electron less that at which it loses one. It is given only at sites where every carrier is on or beside the defect, and the spin on the P changes in both steps with no bond between anions made or broken, so its mean needn't be the difference of the mean levels. A carrier counts as spread if under about half of it lies in a sphere of 15 atoms' volume. So small a cell can't hold a shallow, hydrogen-like state. A state with no unpaired electron is spin-restricted. Each method has its own state of each charge, which is the lowest that it found, except that one with a spread carrier has to be 0.7 eV lower to count, and one with a carrier trapped elsewhere 0.5 eV. Charges that weren't tried can be lower, as the film itself can trap further carriers. A bond is any contact within 0.45 Å of the covalent radii's sum that no third atom bridges at over 80°. Formation energies have the Fermi level at the method's own valence edge, and exchange atoms with black P and α-Ga. They leave out what the glass itself gained, where undoing the defect shows a gain. If the P held all the change, its formal valence would be the charge plus 3. An atom's spin or share is that in its Voronoi cell.", "charges_tried": ["+2", "+1", "0", "−1"], "site": "5 of 6", "place_angstrom": [10.08, 4.19, 5.67], "bonds_of_the_Ga_that_was_there_in_r2scan": "O at 1.82, O at 1.82, O at 1.83, O at 1.84 Å", "the_host_cells_atoms_by_number_of_bonds_in_r2scan": {"Ga": {"4": 17, "5": 22, "6": 3}, "O": {"2": 1, "3": 54, "4": 8}}, "structure_before_relaxing_made_from_the_r2scan_host": {"lattice_angstrom": [[10.882, 0.037, -0.084], [0.038, 10.499, -0.013], [-0.081, -0.012, 10.532]], "positions_angstrom": {"Ga1": [6.39, 2.27, 8.42], "Ga2": [7.03, 3.82, 4.78], "Ga3": [2.25, 4.35, 4.91], "Ga4": [0.13, 8.71, 8.74], "Ga5": [3.5, 2.39, 10.21], "Ga6": [4.71, 9.32, 2.86], "Ga7": [4.74, 5.57, 3.38], "Ga8": [6.81, 8.85, 5.44], "Ga9": [7.49, 9.39, 2.06], "Ga10": [9.65, 9.71, 4.56], "Ga11": [5.75, 0.45, 0.28], "Ga12": [3.3, 2.16, 6.96], "Ga13": [8.71, 1.4, 6.09], "Ga14": [9.72, 4.22, 1.78], "Ga15": [6.18, 3.78, 1.15], "Ga16": [8.01, 6.52, 3.33], "Ga17": [5.25, 7.58, 8.38], "Ga18": [0.63, 6.13, 3.08], "Ga19": [3.73, 9.44, 6.24], "Ga20": [4.33, 2.37, 3.46], "Ga21": [3.18, 7.29, 1.44], "Ga22": [5.77, 1.2, 5.47], "Ga23": [9.52, 2.74, 8.77], "Ga24": [3.07, 5.84, 9.56], "Ga25": [6.02, 7.25, 0.77], "Ga26": [4.87, 4.76, 6.8], "Ga27": [2.9, 10.19, 8.76], "Ga28": [0.58, 1.2, -0.06], "Ga29": [8.49, 0.08, 9.2], "Ga30": [8.65, 1.69, 1.49], "Ga31": [2.4, 0.4, 1.94], "Ga32": [0.32, 1.85, 3.88], "Ga33": [8.45, 7.88, 9.49], "Ga34": [7.88, 5.08, 9.71], "Ga35": [0.38, 5.89, -0.16], "Ga36": [10.35, 8.97, 1.28], "Ga37": [7.83, 6.4, 6.58], "Ga38": [0.29, 7.05, 6.09], "Ga39": [1.63, 9.01, 3.83], "Ga40": [1.24, 3.59, 8.26], "Ga41": [2.48, 4.13, 1.76], "O42": [3.3, 8.77, 4.62], "O43": [4.2, 0.75, 2.54], "O44": [6.68, 0.57, 9.2], "O45": [1.09, 10.23, 9.18], "O46": [3.31, 4.25, 0.1], "O47": [1.93, 6.86, 0.17], "O48": [5.47, 10.03, 6.07], "O49": [6.59, 7.87, 9.62], "O50": [7.78, 3.4, 8.97], "O51": [6.71, 4.86, 6.34], "O52": [6.95, 1.89, 6.66], "O53": [4.81, 3.92, 2.36], "O54": [4.06, 1.87, 5.28], "O55": [8.02, 7.46, 4.92], "O56": [10.19, 2.4, 2.28], "O57": [9.59, 5.05, 0.06], "O58": [0.23, 2.86, 9.76], "O59": [0.67, 10.34, 1.18], "O60": [6.36, 7.61, 6.83], "O61": [7.96, 3.42, 1.56], "O62": [9.43, 1.32, -0.16], "O63": [10.18, 0.94, 4.99], "O64": [4.86, 3.08, 7.71], "O65": [0.5, 3.53, 4.64], "O66": [2.97, 9.03, 2.12], "O67": [3.84, 8.72, 7.99], "O68": [7.64, 7.46, 1.82], "O69": [0.21, 8.63, 5.06], "O70": [11.5, 7.93, 2.47], "O71": [10.33, 7.66, 10.18], "O72": [4.34, 5.92, 8.11], "O73": [3.88, 0.43, 10.1], "O74": [8.68, 3.15, 5.12], "O75": [9.2, 9.07, 8.25], "O76": [1.01, 7.71, 7.57], "O77": [4.12, 4.98, 5.07], "O78": [0.69, 4.83, 1.65], "O79": [2.37, 3.75, 6.66], "O80": [9.24, 1.18, 7.84], "O81": [6.21, 2.33, 4.04], "O82": [9.22, -0.9, 2.78], "O83": [6.7, 5.23, 3.6], "O84": [2.81, 5.82, 2.65], "O85": [6.5, 5.37, 0.25], "O86": [10.45, 3.56, 7.34], "O87": [1.27, 6.02, 4.84], "O88": [5.7, 9.27, 1.15], "O89": [4.94, 7.18, 2.47], "O90": [2.6, 3.2, 3.38], "O91": [2.5, 2.25, 8.68], "O92": [1.51, 0.41, 3.61], "O93": [8.66, 9.34, 0.27], "O94": [6.35, 9.35, 3.68], "O95": [9.68, 5.94, 6.08], "O96": [2.8, 0.35, 7.02], "O97": [7.14, 0.73, 1.64], "O98": [4.34, 7.11, -0.1], "O99": [8.36, 6.29, 8.43], "O100": [9.62, 5.59, 3.08], "O101": [5.41, 2.44, 10.53], "O102": [2.17, 1.97, 0.94], "O103": [1.34, 5.28, 8.9], "O104": [8.18, 10.11, 5.59], "P105": [10.08, 4.19, 5.67]}}, "gap_in_hse06_ev": 3.75, "gap_in_r2scan_ev": 2.52, "levels": [{"charges": "+2/+1", "above_valence_edge_in_hse06_ev": null, "below_conduction_edge_in_hse06_ev": null, "notes_on_hse06": ["Here there is no value, as a carrier is spread over the cell at charge +1."]}, {"charges": "+1/0", "above_valence_edge_in_hse06_ev": null, "below_conduction_edge_in_hse06_ev": null, "notes_on_hse06": ["Here there is no value, as a carrier is spread over the cell at charge +1."]}, {"charges": "0/−1", "above_valence_edge_in_hse06_ev": null, "below_conduction_edge_in_hse06_ev": null, "notes_on_hse06": ["Here there is no value, as a carrier is spread over the cell at charge −1."]}, {"charges": "+2/0", "above_valence_edge_in_hse06_ev": 3.87, "below_conduction_edge_in_hse06_ev": -0.12, "above_valence_edge_in_r2scan_ev": 3.0, "notes_on_hse06": ["Here it lies above the conduction edge, so charge 0 is at best metastable."]}], "vertical_levels": [{"from_charge": "0", "to_charge": "+1", "above_valence_edge_in_hse06_ev": 0.55, "below_conduction_edge_in_hse06_ev": 3.2}], "states_in_hse06": [{"charge": "+2", "unpaired_electrons": 0, "lowest_of_the_charges_tried_at_fermi_levels": "throughout the gap", "formation_energy_in_r2scan_ev": -4.54, "correction_included_in_hse06_ev": 0.55, "bonds_of_the_added_P": "O at 1.52, O at 1.53, O at 1.55, O at 1.55 Å", "unpaired_electrons_tried_in_either_method": [0], "starts": {"HSE06": 1, "r²SCAN": 6}, "largest_force_ev_per_angstrom": 0.022, "relaxed_positions_of_atoms_that_moved_over_0.15_angstrom": {"Ga13": [8.77, 1.09, 6.28], "Ga23": [9.44, 2.74, 8.91], "Ga29": [8.5, 0.07, 9.36], "Ga37": [7.57, 6.39, 6.67], "Ga38": [0.42, 7.02, 6.03], "O52": [7.12, 1.88, 6.58], "O55": [8.03, 7.29, 5.07], "O58": [0.25, 2.82, 9.6], "O60": [6.2, 7.62, 6.86], "O65": [0.31, 3.62, 4.88], "O74": [8.79, 3.56, 5.21], "O80": [9.3, 1.16, 7.99], "O86": [10.38, 3.51, 7.15], "O87": [1.37, 6.07, 4.74], "O90": [2.4, 3.21, 3.45], "O95": [9.98, 5.65, 5.96], "O104": [8.34, 9.9, 5.67]}}, {"charge": "+1", "unpaired_electrons": 1, "carriers": "some spread over the cell", "bonds_of_the_added_P": "O at 1.52, O at 1.53, O at 1.54, O at 1.55 Å", "atoms_with_most_spin": [{"atom": "Ga37", "spin": 0.02, "from_the_added_atom_angstrom": 3.5, "bonds": "O at 1.86, O at 1.87, O at 1.87, O at 1.90 Å"}], "unpaired_electrons_tried_in_either_method": [1], "starts": {"HSE06": 2, "r²SCAN": 13}, "largest_force_ev_per_angstrom": 0.026, "relaxed_positions_of_atoms_that_moved_over_0.15_angstrom": {"Ga13": [8.78, 1.12, 6.28], "Ga23": [9.44, 2.75, 8.93], "Ga29": [8.5, 0.07, 9.36], "Ga37": [7.59, 6.38, 6.66], "O52": [7.11, 1.89, 6.58], "O55": [8.04, 7.3, 5.06], "O58": [0.25, 2.81, 9.6], "O60": [6.21, 7.62, 6.85], "O65": [0.31, 3.64, 4.89], "O74": [8.79, 3.54, 5.21], "O80": [9.3, 1.18, 8.0], "O86": [10.38, 3.52, 7.16], "O87": [1.38, 6.08, 4.74], "O90": [2.39, 3.2, 3.46], "O95": [9.96, 5.65, 5.96], "O104": [8.34, 9.92, 5.67]}}, {"charge": "0", "unpaired_electrons": 0, "carriers": "on or beside the defect", "formation_energy_in_r2scan_ev": 1.45, "bonds_of_the_added_P": "O at 1.55, O at 1.57, O at 1.58, Ga at 2.32 Å", "other_minima": [{"uncorrected_energy_over_this_in_hse06_ev": 0.27, "unpaired_electrons": 0}], "unpaired_electrons_tried_in_either_method": [0, 2], "starts": {"HSE06": 2, "r²SCAN": 30}, "largest_force_ev_per_angstrom": 0.032, "relaxed_positions_of_atoms_that_moved_over_0.15_angstrom": {"Ga1": [6.56, 2.21, 8.03], "Ga6": [4.81, 9.48, 2.78], "Ga7": [4.77, 5.77, 3.48], "Ga9": [7.65, 9.39, 1.7], "Ga10": [9.32, 9.24, 4.44], "Ga13": [8.85, 1.08, 6.04], "Ga15": [6.1, 3.82, 1.27], "Ga16": [7.95, 6.6, 3.16], "Ga21": [3.1, 7.42, 1.5], "Ga22": [5.86, 1.0, 5.13], "Ga30": [8.66, 1.81, 1.39], "Ga32": [0.13, 1.57, 3.73], "Ga34": [7.87, 4.92, 9.87], "Ga36": [10.54, 8.85, 1.25], "Ga37": [7.82, 6.27, 6.82], "Ga38": [0.14, 7.02, 6.14], "Ga39": [1.58, 9.05, 3.99], "Ga41": [2.59, 4.34, 1.87], "O43": [4.15, 0.92, 2.49], "O44": [6.73, 0.7, 9.13], "O48": [5.49, 10.08, 6.37], "O52": [7.1, 1.86, 6.28], "O53": [4.7, 4.1, 2.44], "O55": [7.88, 7.92, 4.37], "O57": [9.7, 4.86, -0.01], "O58": [0.3, 2.73, 9.42], "O60": [6.36, 7.48, 6.74], "O63": [9.66, 0.63, 4.36], "O64": [4.98, 3.04, 7.58], "O65": [0.31, 2.99, 4.95], "O66": [3.09, 9.16, 2.08], "O68": [7.62, 7.41, 1.53], "O70": [11.74, 7.96, 2.49], "O74": [8.91, 3.98, 4.87], "O81": [6.21, 2.5, 3.93], "O82": [9.26, -1.28, 2.57], "O84": [2.89, 6.0, 2.75], "O86": [10.33, 3.78, 7.1], "O87": [1.07, 5.86, 4.88], "O88": [5.8, 9.38, 1.15], "O89": [5.04, 7.38, 2.58], "O90": [2.51, 3.34, 3.46], "O91": [2.68, 2.37, 8.65], "O93": [8.64, 9.4, 0.1], "O94": [6.12, 9.95, 3.97], "O95": [9.37, 6.43, 6.02], "O99": [8.28, 6.21, 8.64], "O100": [9.6, 5.81, 2.85], "O101": [5.31, 2.44, 10.77], "O104": [8.28, 9.84, 5.89], "P105": [9.89, 3.14, 5.73]}}, {"charge": "−1", "unpaired_electrons": 1, "carriers": "some spread over the cell", "bonds_of_the_added_P": "O at 1.55, O at 1.57, O at 1.58, Ga at 2.32 Å", "atoms_with_most_spin": [{"atom": "Ga26", "spin": 0.02, "from_the_added_atom_angstrom": 5.4, "bonds": "O at 1.84, O at 1.87, O at 1.89, O at 1.89 Å"}], "other_minima": [{"uncorrected_energy_over_this_in_hse06_ev": 0.28, "unpaired_electrons": 1}], "unpaired_electrons_tried_in_either_method": [1], "starts": {"HSE06": 3, "r²SCAN": 29}, "largest_force_ev_per_angstrom": 0.035, "relaxed_positions_of_atoms_that_moved_over_0.15_angstrom": {"Ga1": [6.54, 2.19, 8.04], "Ga7": [4.76, 5.78, 3.49], "Ga9": [7.64, 9.39, 1.73], "Ga10": [9.34, 9.22, 4.45], "Ga13": [8.85, 1.08, 6.05], "Ga15": [6.08, 3.82, 1.28], "Ga16": [7.94, 6.59, 3.16], "Ga21": [3.01, 7.42, 1.47], "Ga22": [5.86, 0.99, 5.12], "Ga30": [8.65, 1.81, 1.4], "Ga32": [0.13, 1.56, 3.73], "Ga34": [7.84, 4.91, 9.87], "Ga36": [10.52, 8.85, 1.25], "Ga37": [7.83, 6.26, 6.83], "Ga41": [2.6, 4.34, 1.87], "O43": [4.16, 0.9, 2.5], "O48": [5.5, 10.08, 6.38], "O52": [7.1, 1.85, 6.29], "O53": [4.69, 4.09, 2.45], "O54": [4.14, 1.76, 5.22], "O55": [7.9, 7.9, 4.39], "O57": [9.68, 4.83, -0.02], "O58": [0.29, 2.72, 9.43], "O60": [6.37, 7.47, 6.74], "O63": [9.67, 0.62, 4.38], "O64": [4.97, 3.03, 7.58], "O65": [0.3, 2.98, 4.96], "O66": [3.08, 9.15, 2.08], "O68": [7.63, 7.41, 1.53], "O70": [11.75, 7.95, 2.47], "O74": [8.91, 3.97, 4.88], "O77": [4.11, 5.11, 5.15], "O81": [6.21, 2.49, 3.93], "O82": [9.25, -1.28, 2.59], "O84": [2.89, 6.01, 2.72], "O86": [10.32, 3.77, 7.11], "O87": [1.08, 5.86, 4.88], "O89": [5.09, 7.4, 2.64], "O90": [2.5, 3.34, 3.46], "O91": [2.67, 2.34, 8.65], "O93": [8.64, 9.4, 0.13], "O94": [6.15, 9.94, 3.97], "O95": [9.39, 6.41, 6.04], "O98": [4.25, 7.09, 0.08], "O99": [8.26, 6.21, 8.65], "O100": [9.59, 5.8, 2.86], "O101": [5.3, 2.43, 10.78], "O104": [8.29, 9.82, 5.9], "P105": [9.88, 3.13, 5.74]}}]}